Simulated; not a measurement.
{"formula": "Ba2MnTiO6", "space_group": "R-3m", "property": "lattice thermal conductivity", "of": {"temperature_K": 300}, "method": {"name": "the phonons' Boltzmann equation with three-phonon, four-phonon and isotope scattering but none by spins, and wave-like tunnelling between branches, on forces from r²SCAN+U", "program": "The DFT code, phono3py 4.13 and FourPhonon 1.3, with our own scripts for the force constants", "known_error": "In our test of r²SCAN near 300 K on 44 crystals that are bonded in three dimensions, it lay typically 13% above single crystals' measured values and 50% above polycrystals', and one in ten was off by a factor of 2. None of those was a metal or a magnet, or held hydrogen."}, "notes": ["The crystal is taken as perfectly ordered, and any mixing of its elements on one kind of site, as in a solid solution, would usually lower the conductivity, and greatly if their masses differ widely.", "The conductivity is a mean over directions, for the perfect lattice as it is at 0 K, whether or not that survives to this temperature.", "The force constants were fitted to the forces in 36 randomly displaced supercells, with Born charges found by perturbation theory with PBEsol+U, on the crystal as relaxed in that, with a U of 3.9 eV on Mn.", "The strongest bonds set the cubic forces' share, which says little of a loosely held atom.", "The carriers' medians are weighted by the heat that each mode carries, and that of the free path needn't be the product of the other two. These medians follow whichever modes still carry the heat, so more scattering can raise them.", "Branches are counted from the lowest at each wavevector.", "The phonons' mesh has 441 wavevectors, and a listed mode's share of the heat is that of all its equivalent wavevectors together. The modes nearest Γ also stand for the longer waves that the mesh misses, so their shares, and those of the lowest frequencies, depend on the mesh.", "Tunnelling between branches is in the conductivity, and is left out of the shares of the heat and of the medians.", "An element's sites are numbered in the order in which the structure lists them.", "The heat capacity and the diffusivity too are the vibrations' alone.", "Wavevectors q are in the reciprocal axes of the conventional cell.", "The remaining notes are on the crystal's structure and ground state.", "In our tests on oxides, the gap in r²SCAN with a U missed measured ones by 0.5 eV on average, and was about as often too wide as too narrow.", "r²SCAN+U can choose the wrong magnetic order, or give one to a crystal that really has none."], "caution": "The crystal's structure or ground state is in some doubt; see the notes after the results.", "values": {"conductivity_W_per_m_K": 5.4, "conductivity_by_axis_W_per_m_K": {"a": 5.2, "b": 5.2, "c": 5.9}, "isotopically_pure_conductivity_W_per_m_K": 5.4, "conductivity_in_100_nm_grains_W_per_m_K": 3.7, "conductivity_by_axis_within_one_100_nm_grain_W_per_m_K": {"a": 3.5, "b": 3.5, "c": 4.1}, "frequency_below_which_heat_is_carried_in_100_nm_grains_cm-1": {"50%": 74, "90%": 313}, "percent_of_heat_by_the_lowest_three_branches_in_100_nm_grains": 52, "lattice_thermal_diffusivity_mm2_per_s": 2.1, "isochoric_heat_capacity_MJ_per_m3_K": 2.53, "heat_carriers": {"median_free_path_nm": 45, "median_speed_km_per_s": 3.1, "median_lifetime_ps": 13, "percent_of_heat_capacity_that_carries_half_the_heat": 0.56}, "frequency_below_which_heat_is_carried_cm-1": {"50%": 63, "90%": 255}, "percent_of_heat_by_frequency_cm-1": {"0 to 50": 33, "50 to 100": 40, "100 to 150": 6, "150 to 200": 6, "200 to 250": 5, "250 to 300": 3, "300 to 350": 4, "over 350": 4}, "percent_of_heat_by_branch": {"1": 20, "2": 25, "3": 22, "4": 2, "5": 2, "6": 1, "7 to 60": 28}, "modes_that_carry_the_most_heat": [{"branch": 3, "at": "q = (1/7, 0, 0)", "equivalent_wavevectors": 6, "frequency_cm-1": 60, "speed_km_per_s": 5.6, "lifetime_ps": 18, "percent_of_heat": 5.3}, {"branch": 3, "at": "q = (1/7, 0, 1/3)", "equivalent_wavevectors": 6, "frequency_cm-1": 63, "speed_km_per_s": 5.4, "lifetime_ps": 19, "percent_of_heat": 4.6}, {"branch": 3, "at": "q = (0, 0, 1/3)", "equivalent_wavevectors": 2, "frequency_cm-1": 28, "speed_km_per_s": 6.8, "lifetime_ps": 93, "percent_of_heat": 4.5}, {"branch": 2, "at": "q = (0, 1/7, 1/3)", "equivalent_wavevectors": 6, "frequency_cm-1": 38, "speed_km_per_s": 3.6, "lifetime_ps": 36, "percent_of_heat": 3.9}, {"branch": 2, "at": "q = (1/7, 0, 0)", "equivalent_wavevectors": 6, "frequency_cm-1": 35, "speed_km_per_s": 3.4, "lifetime_ps": 31, "percent_of_heat": 3.5}, {"branch": 2, "at": "q = (1/7, 0, 1/3)", "equivalent_wavevectors": 6, "frequency_cm-1": 37, "speed_km_per_s": 3.6, "lifetime_ps": 32, "percent_of_heat": 3.4}, {"branch": 3, "at": "q = (0, 1/7, 1/3)", "equivalent_wavevectors": 6, "frequency_cm-1": 63, "speed_km_per_s": 5.5, "lifetime_ps": 13, "percent_of_heat": 3.3}, {"branch": 1, "at": "q = (0, 1/7, 1/3)", "equivalent_wavevectors": 6, "frequency_cm-1": 37, "speed_km_per_s": 3.4, "lifetime_ps": 32, "percent_of_heat": 3.0}], "heat_capacity_weighted_anharmonic_linewidth_percent_of_frequency": 2.0, "cubic_forces_at_classical_thermal_displacements_percent_of_harmonic": 14, "four_phonon_percent_of_heat_carrying_phonons_scattering": 7, "tunnelling_percent_of_conductivity": 9}, "structure": {"cell": {"a": 5.694, "c": 27.866}, "sites": [["Ba", "6c", 0, 0, 0.1296], ["Ba", "6c", 0, 0, 0.2849], ["Mn", "3a", 0, 0, 0], ["Mn", "3b", 0, 0, 0.5], ["Ti", "6c", 0, 0, 0.4069], ["O", "18h", 0.1484, 0.8516, 0.4566], ["O", "18h", 0.1629, 0.8371, 0.039]], "relaxed_in": "r²SCAN+U (U = 1.7 eV on Mn and 1.4 eV on Ti)", "starting_structure": "a calculated one from the Materials Project"}, "ground_state": {"method": "r²SCAN+U", "program": "dft", "energy_above_hull_meV_per_atom": 26, "magnetic_order": "antiferromagnetic"}, "notes_on_the_results": {"notes": ["The forces are those of the antiferromagnetic state that was calculated, at 0 K. Its spins then have less symmetry than the crystal, so the fit averages the force constants over their domains, and misses the harmonic forces by 0.4%. Heat that the spins carry is left out, and so is their scattering of phonons. That scattering would lower the lattice's part, above all where the spins are disordered. In our test at 300 K, MnF₂, MnO and MnTe, and NiO and Fe₂O₃ with a U, came out at 0.7 to 1.4 times their measured conductivities, but Cr₂O₃ at 3.4 times.", "The conductivity would be 8% higher without four-phonon scattering, and 1% lower in the relaxation-time approximation.", "Our own correction for the longest sound waves, which phono3py's mesh samples poorly, gives 12% of the conductivity.", "The grains' walls are taken to scatter every phonon. The conductivity in grains includes 0.51 W/(m K) of tunnelling, which was calculated again with the walls' scattering added to the modes' widths. The values by axis within one grain include tunnelling.", "Tunnelling isn't calculated again for the mean values without four-phonon scattering and with one isotope of each element, but is held at 0.51 W/(m K).", "By the fitted force constants, the lowest optical mode at Γ is 91 cm⁻¹, moving the atoms mostly perpendicular to c, with 80% of its kinetic energy on Ba (59% on Ba2 and 20% on Ba1) and 12% on O (11% on O2); and the lowest mode of the waves that double the cell, at q = (0, 0, 3/2), is 52 cm⁻¹, moving the atoms mostly perpendicular to c, with 58% of its kinetic energy on Ba (51% on Ba2), 19% on O (15% on O2), 12% on Ti and 11% on Mn (11% on Mn1). A mode can be low because its atoms are heavy, so these shares needn't show which atom is held most loosely.", "A separate calculation of its harmonic spectrum, by frozen waves, found no imaginary mode at its own wavevectors.", "The remaining notes are on the crystal's structure and ground state.", "The crystal lies 26 meV per atom above another structure of this formula, one from our own calculations in space group R3m."]}, "run_times": {"this_property": ["Drawing of randomly displaced supercells: 2 s on 4 vCPUs (AMD EPYC).", "r²SCAN+U single point, 40 runs (spin-polarised): from 64 s (120 atoms, 6 k-points) to 4.5 min (200 atoms, 2×2×2 k-mesh) on 16 vCPUs, summing to 75 min.", "PBEsol+U single point (40 atoms, 16 k-points, spin-polarised): 33 s on 4 vCPUs (AMD EPYC).", "PBEsol+U single point (40 atoms, 80 k-points, spin-polarised): 25 s on 16 vCPUs (AMD EPYC).", "PBEsol+U relaxation (40 atoms, 16 k-points, spin-polarised, 7 steps): 24 s on 16 vCPUs (AMD EPYC).", "PBEsol+U single point with band energies, 2 runs (40 atoms, 80 k-points, spin-polarised): 21 s (bands at 10 k-points) and 57 s (bands at 72 k-points) on 16 vCPUs (AMD EPYC).", "PBEsol+U DFPT permittivity and Born charges with their ground state (40 atoms, 32 k-points, further k-points of its own for the field's response, spin-polarised): 89 s on 16 vCPUs (AMD EPYC).", "phono3py and FourPhonon, phonon Boltzmann transport with three-phonon scattering and randomly sampled four-phonon processes, after a fit of force constants to given forces (20 atoms, 441 three-phonon q-points): 6.3 min on 16 vCPUs (Intel Xeon).", "Together these used 23 vCPU-hours."]}}